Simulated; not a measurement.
{"fragment": "Rh", "formula": "Rh", "covered_by": "Si*, 16 in the cell, or 15.9 a nm²", "face": "Rh(111)", "about": "Part of a network of reactions for the thermal atomic layer deposition of Rh on itself. The slab was cut from the crystal at rev-vdW-DF2's lattice (a = 3.811 Å), and is 6.6 Å thick, with its lowest 50% of atoms held. In rev-vdW-DF2's tests of this slab with Cl, CO and an adatom, a finer k-mesh than the energies' moved an energy of adsorption by up to 0.01 eV (0.6%), a wider cell (where the site was the same) by 0.04 eV (2.1%), and more held layers by 0.06 eV (3.0%), where the percentages are of those energies' mean size. The clean slab has no moment in rev-vdW-DF2, but r²SCAN+rVV10 has a magnetic state that is 3 meV an atom lower, which isn't used.", "method": "Plane-wave PAW DFT in our DFT code. rev-vdW-DF2 made the structures and vibrations, from starts that learned potentials proposed, and r²SCAN+rVV10, optB88-vdW and RPBE are single points on those structures. optB88-vdW is close kin to rev-vdW-DF2, so their agreement shows little. RPBE has no dispersion, so it binds large fragments too weakly, to the slab and to each other. A star marks what is adsorbed. Energies are electronic, with no zero-point energy unless they say so. PET-MAD ran with D3 dispersion. The slab is Rh64, with its lowest 32 atoms held, in a cell of 1.01 nm² by 22.5 Å, with a dipole correction. Its k-mesh is 2×2 shifted for structures and 3×3 shifted for energies, which are extrapolated from a Gaussian smearing of 0.2 eV. Each energy had a search for lower electronic states. rev-vdW-DF2's also tested for a magnet, and the other methods have spin only where it found one. In a bond or a structure the slab's atoms are marked (s) and the layer's (l), and z is from the slab's highest atom under the layer alone. Atoms count as bonded within 1.22 times the sum of their covalent radii plus 0.1 Å, and hollows of different stacking aren't told apart. Wavenumbers are with the slab held still, so by the reduced mass the stretch of a bond to one of its atoms is too low, by up to about half where that atom is much the lighter. The layer is held still too, so the stretch of a heavy atom's bond to one of its light atoms can be several times too low. The layer serves as the surface. Its atoms stay near their places in the lowest arrangement found in which all touch the slab, and none of the slab's moves by over about 1.8 Å. Each energy is taken against that layer alone. Whatever the equation names is added to the whole layer. Whether such a layer would form, or last at a process's temperature, isn't tested here.", "the_layer_alone_in_rev-vdW-DF2": {"copies_by_their_bonds": {"Si to 3 Rh": 16}, "contacts_of_bonding_length_between_copies": {"Si–Si": 48}}, "known_errors": ["Against 9 binding energies of H, O and small molecules on Ru, Rh and Ir, derived from measurements, the mean absolute error was 0.33 eV (29% of the mean size) in rev-vdW-DF2, 0.49 (43%) in r²SCAN+rVV10, 0.33 (29%) in optB88-vdW and 0.29 (25%) in RPBE. In rev-vdW-DF2, all of them were too strong. RPBE's error is mostly that of NH₃ and two alkanes, which it binds too weakly or not at all. In rev-vdW-DF2, 7 differences between them of over 0.2 eV (0.61 on average) were 25% off, and 100% had the right sign. So rev-vdW-DF2 missed our pass mark (0.2 eV and 25%, with differences under 50% off and 85% right in sign). Trends between faces are barely tested. No measured case had a halogen, a precursor or a large ligand, or was on Mo or a compound.", "That check is of clean faces. Among spectators only two values were checked, water's binding among O on Ru and CO's barrier to burning among O on Rh (with 0.44 of a layer, against the measured 0.5), and the mean absolute error was 0.18 eV (20% of the mean size) in rev-vdW-DF2, 0.33 (37%) in r²SCAN+rVV10, 0.18 (21%) in optB88-vdW and 0.27 (30%) in RPBE. These are too few for a pass.", "A lower arrangement may exist. A fragment that is no step's reactant has seldom had such a start.", "Of 161 random states and tops on covered faces, a search twice as long from another seed found one lower by over 0.1 eV for 29 (18%), by 1.12 eV at most, and only a higher one for 25. It found one for 1 of the 2 that had none.", "In 14 random cases with no spin in the narrower cells, VASP's r²SCAN+rVV10 gave the saddles' heights over their two ends within 0.008 eV of this program's on average (1.0% of their mean size), and 0.04 eV at worst."], "search": "The learned potential PET-MAD relaxed 32 starts. Another learned potential relaxed the lowest again, with more starts. DFT relaxed 2 of the proposed structures.", "reaction": "Rh(solid) → Rh*", "its_energy_eV": {"covered": {"rev-vdW-DF2": -0.37, "r²SCAN+rVV10": -0.6, "optB88-vdW": -0.39, "RPBE": -0.66, "range": "0.29 eV, 57% of their mean size (0.23 eV without RPBE)", "signs": "agree"}, "clean": {"rev-vdW-DF2": 1.55, "r²SCAN+rVV10": 1.62, "optB88-vdW": 1.47, "RPBE": 1.36}}, "rise_from_the_clean_face_eV": {"rev-vdW-DF2": -1.91, "r²SCAN+rVV10": -2.21, "optB88-vdW": -1.86, "RPBE": -2.02, "range": "0.35 eV, 17% of their mean size (0.35 eV without RPBE)", "signs": "agree"}, "in_rev-vdW-DF2": {"bonded": "Rh to 3 Si", "bonded_on_the_clean_face": "Rh to 3 Rh", "bonds_to_the_slab_Å": {"Rh1–Si(l)": [2.25, 2.25, 2.25]}, "bader_charge_e": -1.08, "work_function_eV": {"the_layer_alone": 5.14, "with_it": 4.81}, "wavenumbers_cm-1": "142 145 206", "structure_Å": "Rh1 0.00 0.00 3.33; Si(l) -0.02 -1.72 1.88; Si(l) -1.48 0.86 1.87; Si(l) 1.48 0.88 1.88"}, "run_times": ["a search for a fragment's layers with the learned potential PET-MAD (84 atoms): 1,274 s on 16 vCPUs (AMD EPYC).", "anneals by molecular dynamics, and relaxations with a learned potential, and not DFT (80 atoms): 94 s on one shared H100.", "relaxations with a learned potential, and not DFT, 2 runs (80 to 81 atoms): 3 s each on one shared H100.", "rev-vdW-DF2 relaxation of a slab in our DFT code, 6 runs (80 to 81 atoms): 31 to 329 s each on 16 vCPUs (AMD EPYC, Intel Xeon).", "rev-vdW-DF2 single point on a slab in our DFT code, with a search for lower electronic states, 3 runs (80 to 81 atoms): 41 to 354 s each on 16 vCPUs (AMD EPYC, Intel Xeon).", "a search for a fragment's poses with the learned potential PET-MAD (81 atoms): 90 s on 16 vCPUs (Intel Xeon).", "r²SCAN+rVV10 single point on a slab in our DFT code, with a search for lower electronic states, 2 runs (80 to 81 atoms): 134 to 451 s each on 16 vCPUs (AMD EPYC, Intel Xeon).", "optB88-vdW single point on a slab in our DFT code, with a search for lower electronic states, 2 runs (80 to 81 atoms): 42 to 53 s each on 16 vCPUs (AMD EPYC).", "RPBE single point on a slab in our DFT code, with a search for lower electronic states, 2 runs (80 to 81 atoms): 29 to 141 s each on 16 vCPUs (AMD EPYC, Intel Xeon).", "rev-vdW-DF2 force constants of an adsorbate by finite differences in our DFT code (81 atoms): 159 s on 16 vCPUs (Intel Xeon)."]}